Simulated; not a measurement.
{"formula": "Ba2CaZn6", "space_group": "P6/mmm", "property": "orbital make-up of the electronic states", "method": {"name": "r²SCAN, with Löwdin's projections of the states", "program": "our DFT code", "known_error": "In our tests on 61 crystals, our DFT code and VASP agreed within 0.05 eV on a centre and 1 point on a share nine times in ten, but another choice of orbitals often changes a share by 10 to 60% of itself, and typically moves a centre by 0.1 eV, or by 0.3 for an early metal's d and 0.7 for a metal's p."}, "notes": ["Our DFT code projects the states on free atoms' orbitals, made orthogonal by Löwdin's method, and our own script averages over energy, so counts and shares are approximate.", "A shell's centre is the mean energy of the middle 80% of its filled states, over all its element's atoms, and its marks are the means around their 10% and 90% points. Its count includes its share of the bonds, so a formally empty shell has one too.", "In our tests against measurement (in arXiv:1505.05245 and arXiv:2007.11150), r²SCAN put the d states of Zn and Cd 1.6 to 3.2 eV too high.", "Energies are from the Fermi level, and states are counted down to −17 eV. A shell may have gaps between its marks, so its centre is a mean and needn't be a level. Weight in a distant band can pull a mark far out, and the centre too.", "Densities of states are of both spins, and are converged to about 5%, except beside narrow peaks and in dips. Those at the Fermi level are averaged over about 0.1 eV, so beside a steep edge they take in its tail.", "The empty d shells of Ba and Ca are projected on for the shares, and not for the counts.", "The d shells of Ba and Ca are wide enough to take in part of the neighbours' states, so their weight at the Fermi level can be too high.", "These states are calculated without spin–orbit coupling, which would split Ba 5p."], "caution": "Some of these results are doubtful; see the notes after them.", "structure": {"cell": {"a": 7.861, "c": 4.417}, "sites": [["Ba", "2c", "1/3", "2/3", 0], ["Ca", "1a", 0, 0, 0], ["Zn", "6k", 0.3234, 0, 0.5]], "relaxed_in": "r²SCAN", "starting_structure": "a calculated one from the Alexandria database"}, "values": {"filled_shells": {"Ba 5p": {"electrons_per_atom": 6.0, "centre_eV": -13.76, "lower_mark_eV": -13.9, "upper_mark_eV": -13.6}, "Zn 3d": {"electrons_per_atom": 10.0, "centre_eV": -7.35, "lower_mark_eV": -7.7, "upper_mark_eV": -7.0}}, "states_at_the_fermi_level_per_eV_per_atom": 0.68, "mean_states_per_eV_per_atom_in_ranges_from_the_fermi_level": {"−1.5 to 0 eV": 0.49, "−0.3 to 0 eV": 0.7, "0 to 0.3 eV": 0.65, "0 to 1.5 eV": 0.7}, "shares_at_the_fermi_level_percent": {"Ba 5d": 34, "Ca 3d": 9, "Zn 3d": 1, "the rest": 56}, "states_at_the_fermi_level_per_eV_per_atom_of_its_element": {"Ba 5d": 1.04, "Ca 3d": 0.56, "Zn 3d": 0.005}}, "ground_state": {"method": "r²SCAN", "program": "our DFT code", "energy_above_hull_meV_per_atom": 48, "magnetic_order": "none"}, "notes_on_the_results": {"notes": ["Within 1.5 eV of the Fermi level the density of states, per eV and atom and averaged over about 0.1 eV, is highest (0.90) at +0.90 eV. It stays above half of that from −0.88 to +1.43 eV. Within 1.5 eV of the Fermi level it is lowest (0.21) at the lower end of that range.", "The rest of the states lies in shells that aren't named, such as most elements' outer s, or in no orbital, as between the atoms. At the Fermi level it is so large that the named shells are a poor description. Most metals' empty p shells aren't projected on, so their neighbours' counts and shares take in part of that weight."]}, "run_times": {"this_property": ["Our DFT code, r²SCAN single point with density of states, 2 runs (9 atoms, 200 k-points, 1,500-point k-mesh for the density of states): 13 to 14 s each on 16 vCPUs (AMD EPYC).", "Of these, the runs added for the analysis of the shells (methods run: r²SCAN) used 3.5 vCPU-minutes.", "Of these, the runs added for the analysis of the Fermi level (methods run: r²SCAN) used 3.7 vCPU-minutes.", "A calculation may also rest on runs that weren't added for it."]}}